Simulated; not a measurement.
{"formula": "BaFeF6", "space_group": "R-3m", "property": "lattice thermal conductivity", "of": {"temperature_K": 300}, "method": {"name": "harmonic phonons by finite displacements in r²SCAN+U", "program": "Our DFT code for the forces and phonopy 4.13 for the interpolation, with our own scripts for the force constants and sums", "known_error": "In our tests of r²SCAN, 11 of 136 crystals with a measured structure had an imaginary mode, and in 7 crystals whose lowest mode was at 20i to 73i cm⁻¹, VASP's lay within 9 cm⁻¹ of it."}, "notes": ["The electrons are smeared by 0.15 eV, which weakens any anomaly that comes from the Fermi surface.", "r²SCAN can invent an imaginary mode in a magnetic metal: in our test it gave a stable ferromagnet (hcp Co) a large one, in two programs.", "The k-points can move a metal's low modes far: in our tests a denser mesh raised one by half in one metal, and made a large imaginary one real in another.", "Wavevectors q are in the reciprocal axes of the conventional cell.", "The remaining notes are on the crystal's structure and ground state.", "r²SCAN+U can choose the wrong magnetic order, or give one to a crystal that really has none."], "caution": "Some of these results are doubtful; see the notes after them.", "structure": {"cell": {"a": 7.398, "c": 7.068}, "sites": [["Ba", "3a", 0, 0, 0], ["Fe", "3b", 0, 0, 0.5], ["F", "18h", 0.1151, 0.8849, 0.6582]], "relaxed_in": "r²SCAN+U (U = 2.5 eV on Fe)", "starting_structure": "a calculated one, made by putting other elements into a structure from the Materials Project or the Crystallography Open Database and relaxing it with the learned potential PET-OMat"}, "values": {"conductivity_W_per_m_K": null}, "ground_state": {"method": "r²SCAN+U", "program": "our DFT code", "energy_above_hull_meV_per_atom": 15, "magnetic_order": "ferromagnetic", "kind_of_order_is_decided_in_this_method": false}, "notes_on_the_results": {"notes": ["No conductivity was calculated, since the Boltzmann equation needs every phonon to be real.", "The imaginary modes weren't calculated again with more k-points, although too few can make one where the bands are steep.", "There are imaginary modes at 4 of the 4 wavevectors that were calculated. The lowest calculated mode is 618i cm⁻¹ at q = (0, 1/2, 1). It has 100% of its kinetic energy on F. F moves furthest. So the crystal, as calculated, would distort at 0 K.", "With a Hubbard U, so large an imaginary mode probably means that the electrons' calculated state is itself unstable, or nearly so, to an order of charges or orbitals that its cell or symmetry leaves out. It then doesn't show that the real crystal distorts. So none of its frequencies counts as a value.", "The remaining notes are on the crystal's structure and ground state.", "The crystal lies 15 meV per atom above another structure of this formula, one built by analogy with a form of BaNiF₆, in space group C2/m, which starts out like this one and relaxes to a lower minimum.", "The Fe ions lie on a symmetry axis and, by a rough count from the net moment, may have their d level partly filled. Uniform strains that split it led to no clearly lower state, but no run started from a Jahn–Teller distortion that alternates from ion to ion. So r²SCAN+U could have missed a gap that needs such a distortion, or an order of the orbitals or charges.", "The crystal comes out as a metal with its U, which suits insulators: a U favours moments, and an order of charges or orbitals that would open a gap can be missed."]}, "run_times": {"this_property": ["Our DFT code, r²SCAN+U single point, 28 runs (spin-polarised): from 13 s (8 atoms, 10×10×10 k-mesh) to 3.6 min (16 atoms, 500 k-points) on 16 vCPUs, summing to 42 min.", "phonopy, phonon spectrum and thermal properties from given force constants (8 atoms): 2 s on 4 vCPUs (AMD EPYC).", "phonopy, phonon density of states from given force constants (8 atoms): 2 s on 4 vCPUs (AMD EPYC).", "Together these used 11 vCPU-hours."]}}